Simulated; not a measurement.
{"formula": "Zr2MoGa2", "space_group": "P4/mbm", "property": "relaxed structure and formation energy", "method": {"name": "r²SCAN", "program": "dft", "known_error": "On alloys and other crystals with few anions or none in our tests, it missed measured formation enthalpies by 0.05 eV per atom and volumes by 1.5% on average. Its competing phases and elements may have used any of our builds. Put on one zero, their energies agreed within 0.13 meV per atom in nine of ten, but about one magnetic run in fifty ended in another state."}, "notes": ["A learned potential took the relaxation's first steps, and DFT finished it. No distortion of lower symmetry was looked for, except any that an order of spins or orbitals brings, so the crystal may be unstable against one.", "The hull is built from a list of measured and predicted phases of these elements, in the same method. Most of those were relaxed by a learned potential and then loosely by DFT, which in a few left the potential's cell as it was.", "In our tests the cohesive energies of 22 transition metals missed by 0.4 eV per atom on average, and a compound carries its elements' errors in proportion.", "The states at the Fermi level are averaged over about 0.1 eV.", "The formation energy is relative to ω-Zr (lower in r²SCAN than its usual form), bcc Mo and α-Ga.", "Our list of phases has no other structure of this formula, so none was compared."], "structure": {"cell": {"a": 6.975, "c": 3.717}, "sites": [["Zr", "4g", 0.1785, 0.6785, 0], ["Mo", "2b", 0, 0, 0.5], ["Ga", "4h", 0.374, 0.874, 0.5]], "relaxed_in": "r²SCAN", "before_relaxation": {"source": "a calculated one from the Alexandria database", "space_group": "P4/mbm", "cell": {"a": 7.007, "c": 3.733}, "sites": [["Zr", "4g", 0.178, 0.678, 0], ["Mo", "2b", 0, 0, 0.5], ["Ga", "4h", 0.3734, 0.8734, 0.5]]}}, "values": {"formation_energy_eV_per_atom": -0.507, "energy_above_hull_meV_per_atom": 73, "cohesive_energy_eV_per_atom": 5.04, "band_gap_eV": 0.0, "states_at_fermi_level_per_eV_per_atom": 0.57, "unenhanced_sommerfeld_coefficient_mJ_per_K2_per_mol_of_atoms": 1.34, "density_g_per_cm3": 7.67, "volume_Å3_per_atom": 18.08, "magnetic_order": "none", "dimensions_of_bonding": 3, "is_polar": false, "nearest_neighbours_Å": {"Ga–Ga": 2.49, "Zr–Ga": 2.68, "Mo–Ga": 2.75}, "neighbours": {"Zr": "6 Ga (2 at 2.68 and 4 at 2.85 Å), 4 Mo at 3.17 Å and 7 Zr (1 at 3.52, 4 at 3.63 and 2 at 3.72 Å)", "Mo": "4 Ga at 2.75 Å and 8 Zr at 3.17 Å [distorted cuboctahedron]", "Ga": "1 Ga at 2.49 Å, 6 Zr (2 at 2.68 and 4 at 2.85 Å) and 2 Mo at 2.75 Å"}, "shortest_distances_of_other_pairs_Å": {"Mo–Mo": 3.72}, "lowest_mixture_of_other_formulas": [{"formula": "ZrGa", "space_group": "I4_1/amd", "share_of_atoms": 0.8, "formation_energy_eV_per_atom": -0.724, "structure_is_from": "the Materials Project"}, {"formula": "Mo", "share_of_atoms": 0.2}], "energy_above_that_mixture_meV_per_atom": 73}, "notes_on_the_results": {"notes": ["No lower state came from starting with parallel or opposed spins."]}, "run_times": {"relaxation_and_ground_state": ["The learned potential PET-MAD, first guess at the structure, which DFT may not use (10 atoms): 13 s on 4 vCPUs (AMD EPYC).", "r²SCAN single point, 8 runs (10 atoms): from 8 s (180 k-points, light settings) to 16 s (180 k-points, spin-polarised, light settings) on 4 vCPUs (AMD EPYC), summing to 1.7 min.", "r²SCAN single point, 4 runs (20 atoms, spin-polarised, light settings): from 12 s to 14 s (both of those: 96 k-points) on 16 vCPUs (AMD EPYC), summing to 50 s.", "r²SCAN relaxation (10 atoms, 216 k-points, 5 steps): 18 s on 4 vCPUs (AMD EPYC).", "r²SCAN single point with band energies (10 atoms, 224 k-points, bands at 138 k-points): 7 s on 16 vCPUs (AMD EPYC).", "Together these used 24 vCPU-minutes."]}}